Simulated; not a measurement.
{"formula": "Cd5MnBr12", "space_group": "C2/m", "property": "altermagnetism and spin splitting", "method": {"name": "r²SCAN+U+rVV10 (U = 1.7 eV on Mn)", "program": "dft", "known_error": "Its classing of a given order agreed with a second analysis for all 137 antiferromagnets in our tests, so it is as sure as the calculated order and structure."}, "notes": ["These values belong to the calculated collinear order, which may well not be the real one, and another order would have others.", "The remaining notes are on the crystal's structure and ground state.", "In our tests on five chlorides and bromides, the gap in r²SCAN with a U was up to 1.5 eV too narrow.", "r²SCAN+U+rVV10 can choose the wrong magnetic order, or give one to a crystal that really has none."], "caution": "The crystal's structure or ground state is in some doubt; see the notes after the results.", "structure": {"cell": {"a": 6.861, "b": 11.884, "c": 12.763, "beta": 79.69}, "sites": [["Cd", "2a", 0, 0, 0], ["Cd", "4g", 0, 0.3333, 0], ["Cd", "4h", 0, 0.1667, 0.5], ["Mn", "2d", 0, 0.5, 0.5], ["Br", "4i", 0.1341, 0, 0.6227], ["Br", "4i", 0.2913, 0, 0.1255], ["Br", "8j", 0.1216, 0.3375, 0.6227], ["Br", "8j", 0.2084, 0.1668, 0.8745]], "relaxed_in": "r²SCAN+U+rVV10 (U = 1.7 eV on Mn)", "starting_structure": "a calculated one from the Alexandria database"}, "values": {"is_altermagnet": false, "largest_spin_moment_within_a_sphere_μB": 4.57}, "ground_state": {"method": "r²SCAN+U+rVV10", "program": "dft", "energy_above_hull_meV_per_atom": 1, "magnetic_order": "antiferromagnetic", "kind_of_order_is_decided_in_this_method": false}, "notes_on_the_results": {"notes": ["In the calculated order, spins are opposed in 2/3 of the Mn–Mn pairs at 6.86 Å. The real crystal's pattern can be another.", "It isn't an altermagnet, since a translation takes one spin's atoms to the other's, which makes the two spins' bands the same at every k-point. None of the orders that were searched is one.", "The remaining notes are on the crystal's structure and ground state.", "The magnetic order is undecided, since the lowest states are too close to rank with confidence."]}}